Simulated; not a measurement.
{"formula": "LaMgAl11O19", "space_group": "P6_3mc", "property": "electric field gradients and quadrupole couplings", "method": {"name": "r²SCAN", "program": "dft", "known_error": "In our tests on 74 crystals, 83 quadrupole couplings of various elements lay typically 10% from the measured ones, and within 25% four times in five, though small ones can be far off."}, "notes": ["The gradients are for atoms at rest. Vzz is the tensor's principal value of largest size. A coupling is the size of eQVzz/h, for the isotope's tabulated quadrupole moment Q (Stone, IAEA, INDC(NDS)-0833, 2021). A site's number counts its element's sites in the structure's order.", "The remaining notes are on the crystal's structure and ground state.", "The gap in r²SCAN is typically 20 to 30% too narrow, by our tests."], "caution": "Some of these results are doubtful; see the notes after them.", "values": {"sites": {"La": {"Vzz_1e21_V_per_m2": -11.2, "asymmetry": 0.0, "isotope": "139La", "quadrupole_coupling_size_MHz": 55.6, "highest_NQR_line_MHz": 11.9}, "Mg": {"Vzz_1e21_V_per_m2": 0.42, "asymmetry": 0.0, "isotope": "25Mg", "quadrupole_coupling_size_MHz": 2.0, "highest_NQR_line_MHz": 0.599}, "Al1": {"Vzz_1e21_V_per_m2": -0.41, "asymmetry": 0.0, "Vzz_axis": "along c", "isotope": "27Al", "quadrupole_coupling_size_MHz": 1.44, "highest_NQR_line_MHz": 0.432}, "Al2": {"Vzz_1e21_V_per_m2": 2.84, "asymmetry": 0.0, "Vzz_axis": "along c (towards a neighbouring O)", "isotope": "27Al", "quadrupole_coupling_size_MHz": 10.1, "highest_NQR_line_MHz": 3.02}, "Al3": {"Vzz_1e21_V_per_m2": 1.03, "asymmetry": 0.0, "Vzz_axis": "along c", "isotope": "27Al", "quadrupole_coupling_size_MHz": 3.65, "highest_NQR_line_MHz": 1.09}, "Al4": {"Vzz_1e21_V_per_m2": 1.0, "asymmetry": 0.0, "Vzz_axis": "along c", "isotope": "27Al", "quadrupole_coupling_size_MHz": 3.53, "highest_NQR_line_MHz": 1.06}, "Al5": {"Vzz_1e21_V_per_m2": 0.59, "asymmetry": 0.0, "Vzz_axis": "along c (towards a neighbouring O)", "isotope": "27Al", "quadrupole_coupling_size_MHz": 2.1, "highest_NQR_line_MHz": 0.631}, "Al6": {"Vzz_1e21_V_per_m2": 1.82, "asymmetry": 0.02, "Vzz_axis": "towards a neighbouring O", "isotope": "27Al", "quadrupole_coupling_size_MHz": 6.46, "highest_NQR_line_MHz": 1.94}, "Al7": {"Vzz_1e21_V_per_m2": -1.83, "asymmetry": 0.44, "Vzz_axis": "towards a neighbouring O", "isotope": "27Al", "quadrupole_coupling_size_MHz": 6.49, "highest_NQR_line_MHz": 1.88}, "O1": {"Vzz_1e21_V_per_m2": -1.15, "asymmetry": 0.0, "isotope": "17O", "quadrupole_coupling_size_MHz": 0.713, "highest_NQR_line_MHz": 0.214}, "O2": {"Vzz_1e21_V_per_m2": 1.85, "asymmetry": 0.0, "isotope": "17O", "quadrupole_coupling_size_MHz": 1.15, "highest_NQR_line_MHz": 0.344}, "O3": {"Vzz_1e21_V_per_m2": -0.42, "asymmetry": 0.0, "isotope": "17O", "quadrupole_coupling_size_MHz": 0.262, "highest_NQR_line_MHz": 0.079}, "O4": {"Vzz_1e21_V_per_m2": 3.52, "asymmetry": 0.0, "isotope": "17O", "quadrupole_coupling_size_MHz": 2.18, "highest_NQR_line_MHz": 0.654}, "O5": {"Vzz_1e21_V_per_m2": -1.7, "asymmetry": 0.35, "isotope": "17O", "quadrupole_coupling_size_MHz": 1.05, "highest_NQR_line_MHz": 0.308}, "O6": {"Vzz_1e21_V_per_m2": 3.05, "asymmetry": 0.03, "isotope": "17O", "quadrupole_coupling_size_MHz": 1.89, "highest_NQR_line_MHz": 0.567}, "O7": {"Vzz_1e21_V_per_m2": 3.95, "asymmetry": 0.88, "isotope": "17O", "quadrupole_coupling_size_MHz": 2.44, "highest_NQR_line_MHz": 0.66}, "O8": {"Vzz_1e21_V_per_m2": -2.58, "asymmetry": 0.99, "isotope": "17O", "quadrupole_coupling_size_MHz": 1.6, "highest_NQR_line_MHz": 0.423}, "O9": {"Vzz_1e21_V_per_m2": 1.97, "asymmetry": 0.93, "isotope": "17O", "quadrupole_coupling_size_MHz": 1.22, "highest_NQR_line_MHz": 0.327}}}, "structure": {"cell": {"a": 5.587, "c": 22.082}, "sites": [["La", "2b", "1/3", "2/3", 0.0005], ["Mg", "2b", "1/3", "2/3", 0.2759], ["Al", "2a", 0, 0, 0.252], ["Al", "2a", 0, 0, 0.4859], ["Al", "2b", "1/3", "2/3", 0.4374], ["Al", "2b", "1/3", "2/3", 0.5585], ["Al", "2b", "1/3", "2/3", 0.7233], ["Al", "6c", 0.1668, 0.8332, 0.8561], ["Al", "6c", 0.1685, 0.8315, 0.1411], ["O", "2a", 0, 0, 0.1037], ["O", "2a", 0, 0, 0.4026], ["O", "2b", "1/3", "2/3", 0.1871], ["O", "2b", "1/3", "2/3", 0.8051], ["O", "6c", 0.148, 0.852, 0.3054], ["O", "6c", 0.1566, 0.8434, 0.6983], ["O", "6c", 0.1805, 0.8195, 0.4981], ["O", "6c", 0.4935, 0.5065, 0.9002], ["O", "6c", 0.4963, 0.5037, 0.0972]], "relaxed_in": "r²SCAN", "starting_structure": "a calculated one from the Materials Project"}, "ground_state": {"method": "r²SCAN", "program": "dft", "energy_above_hull_meV_per_atom": 0, "magnetic_order": "none"}, "notes_on_the_results": {"notes": ["By Löwdin's projections, Al2's p orbital along the axis of Vzz holds 0.38 electrons, and the two across it 0.43 each on average; Al6's p orbital along the axis of Vzz holds 0.41 electrons, and the two across it 0.43 each on average; Al7's p orbital along the axis of Vzz holds 0.43 electrons, and the two across it 0.42 each on average. These counts move charge from anions to cations, so they compare only between sites with like neighbours, and to about 0.03 electron. In our tests an imbalance of under 0.2 electron followed the gradient poorly.", "Where the asymmetry is near 1, Vzz's sign and axis say little."]}, "run_times": {"this_property": ["r²SCAN single point with electric field gradients (64 atoms, 98 k-points): 20 s on 16 vCPUs (AMD EPYC).", "r²SCAN single point (64 atoms, 98 k-points): 36 s on 16 vCPUs (AMD EPYC).", "Together these used 15 vCPU-minutes."]}}